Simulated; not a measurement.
{"formula": "SrZrGeO5", "space_group": "C2/c", "property": "Seebeck coefficient against doping and temperature", "of": {"carriers": "electrons"}, "method": {"name": "Boltzmann equation at a constant relaxation time, on r²SCAN's bands with spin–orbit coupling", "program": "The DFT code and BoltzTraP2 26.3.1", "known_error": "In our only tests with gaps over 1 eV in r²SCAN, on three oxides and TiCoSb, whose gaps reach 2.2 eV, it fell short of all 14 measured coefficients, typically by a third."}, "notes": ["BoltzTraP2 interpolated the bands from 362 k-points that symmetry leaves distinct, and misses further points near the edges by about 1 meV.", "Each mass is that of one parabolic band with as many electrons and the same conductivity or Seebeck coefficient.", "The values without an axis are for grains of all orientations side by side. In so low a symmetry the axes are the conductivity's principal ones, which are found anew at each doping and temperature.", "While one sign of carrier conducts, the coefficient depends on how the relaxation time changes with energy, and not on its length. The second set of values has scattering in proportion to the density of states, which in doped crystals missed measurements by more, nearly always falling short, and sometimes had the wrong sign.", "The highest power factor is sought among the dopings of 10¹⁷ to 10²¹ per cm³ that give the coefficient the carriers' own sign, and leave the Fermi level within 0.5 eV of the gap.", "Doping only moves the Fermi level in the static crystal's bands, which is crude at 10²¹ per cm³. Phonon drag and polarons are left out, and whether the crystal can be so doped or so heated isn't calculated.", "The remaining notes are on the crystal's structure and ground state.", "The gap in r²SCAN is typically 20 to 30% too narrow, by our tests."], "values": {"net_doping_per_cm3": [1e+18, 1e+19, 1e+20, 1e+21], "seebeck_coefficient_microvolt_per_K": {"300 K": [-416, -224, -76, -19], "600 K": [-508, -312, -136, -38], "900 K": [-564, -367, -182, -58]}, "seebeck_coefficient_with_scattering_by_density_of_states_microvolt_per_K": {"300 K": [-363, -177, -44, 10], "600 K": [-452, -258, -87, 15], "900 K": [-503, -306, -123, 11]}, "seebeck_coefficient_by_axis_microvolt_per_K": {"best conducting": {"300 K": [-416, -224, -76, -19], "600 K": [-508, -312, -136, -40], "900 K": [-563, -366, -181, -62]}, "second": {"300 K": [-416, -224, -76, -22], "600 K": [-508, -312, -136, -42], "900 K": [-564, -367, -182, -60]}, "third": {"300 K": [-416, -225, -76, -15], "600 K": [-509, -313, -137, -31], "900 K": [-564, -368, -182, -50]}}, "conductivity_over_relaxation_time_1e18_per_ohm_m_s": {"300 K": [0.049, 0.49, 4.5, 27], "600 K": [0.046, 0.45, 4.2, 26], "900 K": [0.042, 0.42, 3.9, 24]}, "conductivity_over_relaxation_time_by_axis_1e18_per_ohm_m_s": {"best conducting": {"300 K": [0.056, 0.55, 5.1, 30], "600 K": [0.052, 0.51, 4.8, 29], "900 K": [0.047, 0.47, 4.4, 27]}, "second": {"300 K": [0.051, 0.5, 4.6, 29], "600 K": [0.047, 0.46, 4.3, 28], "900 K": [0.043, 0.42, 4.0, 26]}, "third": {"300 K": [0.042, 0.41, 3.8, 22], "600 K": [0.039, 0.39, 3.6, 21], "900 K": [0.036, 0.35, 3.3, 20]}}, "fermi_level_above_the_conduction_band_bottom_eV": {"300 K": [-0.06, 0.01, 0.13, 0.49], "600 K": [-0.18, -0.05, 0.11, 0.47], "900 K": [-0.32, -0.14, 0.08, 0.45]}, "conductivity_mass_in_electron_masses": {"300 K": [0.57, 0.58, 0.63, 1.0], "600 K": [0.61, 0.62, 0.67, 1.1], "900 K": [0.67, 0.68, 0.72, 1.2]}, "seebeck_mass_in_electron_masses": {"300 K": [0.55, 0.55, 0.56, 0.62], "600 K": [0.56, 0.56, 0.57, 0.64], "900 K": [0.58, 0.58, 0.59, 0.66]}, "highest_power_factor_over_relaxation_time_1e10_W_per_m_K2_s": {"300 K": 3.0, "600 K": 7.8, "900 K": 13}, "doping_at_that_power_factor_per_cm3": {"300 K": 3e+19, "600 K": 9e+19, "900 K": 2e+20}, "seebeck_coefficient_at_that_power_factor_microvolt_per_K": {"300 K": -138, "600 K": -141, "900 K": -147}, "gap_of_these_bands_eV": 4.35}, "structure": {"cell": {"a": 6.985, "b": 9.364, "c": 7.526, "beta": 113.27}, "sites": [["Sr", "4e", 0, 0.3311, 0.25], ["Zr", "4a", 0, 0, 0], ["Ge", "4e", 0, 0.6822, 0.25], ["O", "4e", 0, 0.0754, 0.25], ["O", "8f", 0.1017, 0.2104, 0.6155], ["O", "8f", 0.184, 0.4344, 0.9128]], "relaxed_in": "r²SCAN", "starting_structure": "a calculated one from the Alexandria database"}, "ground_state": {"method": "r²SCAN", "program": "dft", "energy_above_hull_meV_per_atom": 0, "magnetic_order": "none"}, "notes_on_the_results": {"notes": ["The bands have a gap of 4.35 eV, against a gap of 4.35 eV without spin–orbit coupling.", "Within 0.3 eV of their bottom, the conduction bands have minima at Γ (one valley)."]}, "run_times": {"this_property": ["r²SCAN+SOC single point with band energies, 3 runs (16 atoms, 45 k-points): from 23 s (bands at 55 k-points) to 58 s (bands at 190 k-points) on 16 vCPUs (AMD EPYC), summing to 2.1 min.", "BoltzTraP2, band interpolation and Boltzmann transport (16 atoms, 14 bands, 362 irreducible k-points): 7 s on 4 vCPUs (AMD EPYC).", "BoltzTraP2, band interpolation and search for valleys (16 atoms, 14 bands, 362 irreducible k-points): 3 s on 4 vCPUs (AMD EPYC).", "Together these used 35 vCPU-minutes."]}}